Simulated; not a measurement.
{"series": "Added Cl atoms in amorphous In–Ga–Zn oxides with In:Ga = 1:2", "what_changes": "Zn's share of the cations, and the rate of cooling where the members' names differ in it", "about": "These values are gathered from the members' own records, and the series may have further members that aren't given here. A pair of members is compared in the methods that have both. The methods disagree on it if two put it in opposite orders, each by more than any stated margin, and it's otherwise too close to tell if one is within that margin. Signs are counted likewise. A percentage is null where the mean size is within the margin. Agreement between methods doesn't show that they're right.", "quantities": [{"quantity": "the mean over sites of the barrier of the lowest hop found at charge −1 (Cl moves to another place), in eV", "methods_and_checks": ["Plane-wave PAW DFT in our DFT code, in periodic amorphous cells of about 72 metal atoms that a learned potential quenched and r²SCAN relaxed. r²SCAN found the structures, and the hybrids are single points there. DD-PBE0 has 1/ε∞ of exact exchange, and HISS is a double range-separated hybrid. Each site is an O that was chosen at random, apart from its cell's others. \"HSE06, relaxed\" is no single point, but has each structure converged again in HSE06. At each charge DFT relaxed starting structures about the site. Where a first round of those gave a form of the wanted sort, with an even number of electrons, a learned potential proposed more. The lowest form of that sort was taken, which needn't be the lowest in the cell. Where hops were searched, it then settled, step by step, into any lower minimum that it reaches with its charge kept, either over less than 0.2 eV or, if that minimum is no hop away, by a way no higher than its lowest hop. The film wasn't annealed about it. Only the ion Cl⁻ was searched, between the film's atoms or in the place of an O that it pushes out. The first starts lay within about 3.5 Å of the chosen O, and were followed wherever they relaxed to. A hop moves the defect by over 1.5 Å, or changes which anions are bonded to each other. It keeps its charge all the way, and in r²SCAN has a barrier back of at least 0.15 eV. Ways on which the charge leaves for a band weren't aimed at, and don't count. A move of under 2.5 Å counts only if the ion both loses a metal and gains one. Changing places with an O was hardly searched. A hop may only cross the void that it's in, and leaving that can take several times as much, so the lowest doesn't show how mobile it is. A hop's barrier is r²SCAN's highest saddle over the start, with no zero-point energy or correction for images. Where it has several, those within 0.1 eV of that one were tested too, and some lower ones, as where its prefactor is large. Its rate adds the waiting time over any of them that lengthens the wait by a quarter or more in some method. An untested one may still be the slowest. A rate is along that one way, and counts no time in any minimum but the start. A hop's end may fall further. A single hop may be undone, so these aren't the activation energies of diffusion. A hop is a site's lowest of its sort in r²SCAN, even where the defect would sooner ionise. A site has no value where none of that sort was converged, and may have none where its search suggests a lower one, so those that have one needn't be typical. Nor has it one in a method in which the hop is shallow, with a filled level at its start or a counted saddle over the conduction edge or within 0.3 eV of it. Of a site's hops that end with the same sort of bonds among anions, only the lowest counts, and none does where a lower way was left unjoined. Two sites that lead to one form and hop count once. The methods share their sites, so they can agree on a difference that is only the sites' scatter. At 14 sites of seven such defects in two compositions, r²SCAN's search was repeated with about twice the starts and paths. Two, of F and Cl in an O's place, found lower starts and hadn't ended. Of the others' 14 lowest barriers, eight stayed within 0.05 eV, and six fell, by 3 to 23%, so a lower hop is often missed. Converged again in cells four times as large, in r²SCAN at the lower cutoff, 13 barriers moved by 0.06 eV (root mean square; 4% of their mean), and one of them by about 20%. Another, which moves 26 atoms, didn't converge there. At the same structures, 94 r²SCAN barriers, none of them O₂'s, differed in VASP by 0.05 eV (root mean square; 4% of their mean), and the oxide ion's by 9%. Against the RPA at the same structures, 131 barriers of F, Cl, N₂ and the oxide ion differed by 8% in r²SCAN, 4% in HSE06, 5% in DD-PBE0 and 14% in HISS (root mean squares, over their mean of 1.3 eV). These defects' prefactors weren't tested, and nor was the harmonic approximation. We know of no measured barrier or rate that is surely this defect's, so these values are unchecked."], "members": [{"member": "In:Ga:Zn = 1:2:0, cooled at 10 K/ps", "note": "Over 7 of 8 sites, with a standard error of about 0.21.", "r²SCAN": 1.44, "HSE06": 1.47, "DD-PBE0": 1.48, "HISS": 1.58, "HSE06, relaxed": 1.46}, {"member": "In:Ga:Zn = 1:2:1, cooled at 10 K/ps", "note": "Over 8 of 8 sites, with a standard error of about 0.30.", "r²SCAN": 1.12, "HSE06": 1.13, "DD-PBE0": 1.14, "HISS": 1.17, "HSE06, relaxed": 1.13}], "agreement": {"margin": 0.42, "all methods": {"on_each_member's_sign": {"agree": 2, "disagree": 0}, "on_each_pair's_order": {"agree": 0, "disagree": 0, "too_close_to_tell": 1}}, "HSE06 against r²SCAN": {"on_each_member's_sign": {"agree": 2, "disagree": 0}, "on_each_pair's_order": {"agree": 0, "disagree": 0, "too_close_to_tell": 1}, "mean_difference": 0.02, "mean_absolute_difference_as_percent_of_the_mean_size": 1.6, "mean_absolute_difference_in_changes_between_members_as_percent_of_their_mean_size": null}, "DD-PBE0 against r²SCAN": {"on_each_member's_sign": {"agree": 2, "disagree": 0}, "on_each_pair's_order": {"agree": 0, "disagree": 0, "too_close_to_tell": 1}, "mean_difference": 0.03, "mean_absolute_difference_as_percent_of_the_mean_size": 2.3, "mean_absolute_difference_in_changes_between_members_as_percent_of_their_mean_size": null}, "HISS against r²SCAN": {"on_each_member's_sign": {"agree": 2, "disagree": 0}, "on_each_pair's_order": {"agree": 0, "disagree": 0, "too_close_to_tell": 1}, "mean_difference": 0.095, "mean_absolute_difference_as_percent_of_the_mean_size": 7.4, "mean_absolute_difference_in_changes_between_members_as_percent_of_their_mean_size": null}, "HSE06, relaxed against r²SCAN": {"on_each_member's_sign": {"agree": 2, "disagree": 0}, "on_each_pair's_order": {"agree": 0, "disagree": 0, "too_close_to_tell": 1}, "mean_difference": 0.015, "mean_absolute_difference_as_percent_of_the_mean_size": 1.2, "mean_absolute_difference_in_changes_between_members_as_percent_of_their_mean_size": null}}}, {"quantity": "the mean over sites of log10 of the rate per second of the lowest hop found at charge −1 (Cl moves to another place), at 400 °C", "methods_and_checks": ["Plane-wave PAW DFT in our DFT code, in periodic amorphous cells of about 72 metal atoms that a learned potential quenched and r²SCAN relaxed. r²SCAN found the structures, and the hybrids are single points there. DD-PBE0 has 1/ε∞ of exact exchange, and HISS is a double range-separated hybrid. Each site is an O that was chosen at random, apart from its cell's others. \"HSE06, relaxed\" is no single point, but has each structure converged again in HSE06. At each charge DFT relaxed starting structures about the site. Where a first round of those gave a form of the wanted sort, with an even number of electrons, a learned potential proposed more. The lowest form of that sort was taken, which needn't be the lowest in the cell. Where hops were searched, it then settled, step by step, into any lower minimum that it reaches with its charge kept, either over less than 0.2 eV or, if that minimum is no hop away, by a way no higher than its lowest hop. The film wasn't annealed about it. Only the ion Cl⁻ was searched, between the film's atoms or in the place of an O that it pushes out. The first starts lay within about 3.5 Å of the chosen O, and were followed wherever they relaxed to. A hop moves the defect by over 1.5 Å, or changes which anions are bonded to each other. It keeps its charge all the way, and in r²SCAN has a barrier back of at least 0.15 eV. Ways on which the charge leaves for a band weren't aimed at, and don't count. A move of under 2.5 Å counts only if the ion both loses a metal and gains one. Changing places with an O was hardly searched. A hop may only cross the void that it's in, and leaving that can take several times as much, so the lowest doesn't show how mobile it is. A hop's barrier is r²SCAN's highest saddle over the start, with no zero-point energy or correction for images. Where it has several, those within 0.1 eV of that one were tested too, and some lower ones, as where its prefactor is large. Its rate adds the waiting time over any of them that lengthens the wait by a quarter or more in some method. An untested one may still be the slowest. A rate is along that one way, and counts no time in any minimum but the start. A hop's end may fall further. A single hop may be undone, so these aren't the activation energies of diffusion. A hop is a site's lowest of its sort in r²SCAN, even where the defect would sooner ionise. A site has no value where none of that sort was converged, and may have none where its search suggests a lower one, so those that have one needn't be typical. Nor has it one in a method in which the hop is shallow, with a filled level at its start or a counted saddle over the conduction edge or within 0.3 eV of it. Of a site's hops that end with the same sort of bonds among anions, only the lowest counts, and none does where a lower way was left unjoined. Rates are from harmonic transition-state theory with quantum modes and no thermal expansion, times Skodje and Truhlar's tunnelling factor for a parabolic barrier. A prefactor is one saddle's rate divided by exp(−barrier/kT), so it includes the zero-point energy, which the barrier leaves out. Every method's rate has r²SCAN's prefactor, in which any other mode within 15 cm⁻¹ of zero counts as 15. Two sites that lead to one form and hop count once. The methods share their sites, so they can agree on a difference that is only the sites' scatter. At 14 sites of seven such defects in two compositions, r²SCAN's search was repeated with about twice the starts and paths. Two, of F and Cl in an O's place, found lower starts and hadn't ended. Of the others' 14 lowest barriers, eight stayed within 0.05 eV, and six fell, by 3 to 23%, so a lower hop is often missed. Converged again in cells four times as large, in r²SCAN at the lower cutoff, 13 barriers moved by 0.06 eV (root mean square; 4% of their mean), and one of them by about 20%. Another, which moves 26 atoms, didn't converge there. At the same structures, 94 r²SCAN barriers, none of them O₂'s, differed in VASP by 0.05 eV (root mean square; 4% of their mean), and the oxide ion's by 9%. Against the RPA at the same structures, 131 barriers of F, Cl, N₂ and the oxide ion differed by 8% in r²SCAN, 4% in HSE06, 5% in DD-PBE0 and 14% in HISS (root mean squares, over their mean of 1.3 eV). These defects' prefactors weren't tested, and nor was the harmonic approximation. We know of no measured barrier or rate that is surely this defect's, so these values are unchecked."], "members": [{"member": "In:Ga:Zn = 1:2:0, cooled at 10 K/ps", "note": "Over 7 of 8 sites, with a standard error of about 1.76.", "r²SCAN": 2.3, "HSE06": 2.1, "DD-PBE0": 2.0, "HISS": 1.2, "HSE06, relaxed": 2.1}, {"member": "In:Ga:Zn = 1:2:1, cooled at 10 K/ps", "note": "Over 8 of 8 sites, with a standard error of about 2.20.", "r²SCAN": 4.5, "HSE06": 4.4, "DD-PBE0": 4.4, "HISS": 4.1, "HSE06, relaxed": 4.4}], "agreement": {"margin": 3.11, "all methods": {"on_each_member's_sign": {"agree": 1, "disagree": 0, "too_close_to_tell": 1}, "on_each_pair's_order": {"agree": 0, "disagree": 0, "too_close_to_tell": 1}}, "HSE06 against r²SCAN": {"on_each_member's_sign": {"agree": 1, "disagree": 0, "too_close_to_tell": 1}, "on_each_pair's_order": {"agree": 0, "disagree": 0, "too_close_to_tell": 1}, "mean_difference": -0.15, "mean_absolute_difference_as_percent_of_the_mean_size": 4.4, "mean_absolute_difference_in_changes_between_members_as_percent_of_their_mean_size": null}, "DD-PBE0 against r²SCAN": {"on_each_member's_sign": {"agree": 1, "disagree": 0, "too_close_to_tell": 1}, "on_each_pair's_order": {"agree": 0, "disagree": 0, "too_close_to_tell": 1}, "mean_difference": -0.2, "mean_absolute_difference_as_percent_of_the_mean_size": 5.9, "mean_absolute_difference_in_changes_between_members_as_percent_of_their_mean_size": null}, "HISS against r²SCAN": {"on_each_member's_sign": {"agree": 1, "disagree": 0, "too_close_to_tell": 1}, "on_each_pair's_order": {"agree": 0, "disagree": 0, "too_close_to_tell": 1}, "mean_difference": -0.75, "mean_absolute_difference_as_percent_of_the_mean_size": 22.1, "mean_absolute_difference_in_changes_between_members_as_percent_of_their_mean_size": null}, "HSE06, relaxed against r²SCAN": {"on_each_member's_sign": {"agree": 1, "disagree": 0, "too_close_to_tell": 1}, "on_each_pair's_order": {"agree": 0, "disagree": 0, "too_close_to_tell": 1}, "mean_difference": -0.15, "mean_absolute_difference_as_percent_of_the_mean_size": 4.4, "mean_absolute_difference_in_changes_between_members_as_percent_of_their_mean_size": null}}}, {"quantity": "the mean over sites of the formation energy at charge −1, in eV", "methods_and_checks": ["Plane-wave PAW DFT in our DFT code, in periodic amorphous cells of about 72 metal atoms that a learned potential quenched and r²SCAN relaxed. r²SCAN found the structures, and the hybrids are single points there. DD-PBE0 has 1/ε∞ of exact exchange, and HISS is a double range-separated hybrid. Each site is an O that was chosen at random, apart from its cell's others. \"HSE06, relaxed\" is no single point, but has each structure converged again in HSE06. At each charge DFT relaxed starting structures about the site. Where a first round of those gave a form of the wanted sort, with an even number of electrons, a learned potential proposed more. The lowest form of that sort was taken, which needn't be the lowest in the cell. Where hops were searched, it then settled, step by step, into any lower minimum that it reaches with its charge kept, either over less than 0.2 eV or, if that minimum is no hop away, by a way no higher than its lowest hop. The film wasn't annealed about it. Only the ion Cl⁻ was searched, between the film's atoms or in the place of an O that it pushes out. The first starts lay within about 3.5 Å of the chosen O, and were followed wherever they relaxed to. A formation energy has the Fermi level at the same method's conduction edge, counts Cl from ½Cl₂ at rest, and has Kumagai and Oba's correction for a charge's images. A site that has no such form, as one that traps nothing, has no value. Two sites that lead to one form count once. The methods share their sites, so they can agree on a difference that is only the sites' scatter. At 30 sites of ten such defects in three compositions, r²SCAN's search was repeated with up to twice the starts and other random shakes. Of their 55 forms, 51 kept their energy within 0.05 eV. The other four differed by 0.3 to 0.5 eV (20 to 35% of r²SCAN's mean gap), two each way, so a search can miss a lower form. In cells four times as large, relaxed again in r²SCAN at the lower cutoff and with no new search, 55 formation energies moved by 0.13 eV, and 39 levels by 0.12 (root mean squares; both about 9% of that gap). Those of charged added O, of two holes and of two trapped electrons moved by up to 0.5. At the same structures, 16 r²SCAN levels differed in VASP by 0.04 eV, and 47 formation energies by 0.08 (root mean squares; 3 and 6% of that gap). No energy or level of this defect in an amorphous film was compared with a measurement, so those and their trends with composition are unchecked. In crystals, the enthalpies of making ZnCl₂, GaCl₃ and InCl₃ from their metals' oxides and Cl₂, with O₂ given off, were compared with measured ones, at 298 K and with r²SCAN's harmonic modes. HSE06's were 0.06 eV off for each Cl (a root mean square; 25% of these small enthalpies), within our bar of 0.2 eV, r²SCAN's 28%, DD-PBE0's 24% and HISS's 9%. HSE06's changes between metals were off by 12% of the measured changes, within our bar of 50%. None has dispersion, which would lower these open crystals, so errors may cancel there. HSE06's gap of amorphous InGaZnO₄ is 21% under measured ones, and DD-PBE0's and HISS's are 8 to 9% over."], "members": [{"member": "In:Ga:Zn = 1:2:0, cooled at 10 K/ps", "note": "Over 8 of 8 sites, with a standard error of about 0.05. Hops were searched at 8 sites, which lets a form settle lower.", "r²SCAN": -0.7, "HSE06": -0.56, "DD-PBE0": -1.05, "HISS": -1.09, "HSE06, relaxed": -0.6}, {"member": "In:Ga:Zn = 1:2:1, cooled at 10 K/ps", "note": "Over 8 of 8 sites, with a standard error of about 0.21. Hops were searched at 7 sites, which lets a form settle lower.", "r²SCAN": -1.1, "HSE06": -0.96, "DD-PBE0": -1.46, "HISS": -1.43, "HSE06, relaxed": -1.01}], "agreement": {"margin": 0.29, "all methods": {"on_each_member's_sign": {"agree": 2, "disagree": 0}, "on_each_pair's_order": {"agree": 1, "disagree": 0}}, "HSE06 against r²SCAN": {"on_each_member's_sign": {"agree": 2, "disagree": 0}, "on_each_pair's_order": {"agree": 1, "disagree": 0}, "mean_difference": 0.14, "mean_absolute_difference_as_percent_of_the_mean_size": 15.6, "mean_absolute_difference_in_changes_between_members_as_percent_of_their_mean_size": 0.0}, "DD-PBE0 against r²SCAN": {"on_each_member's_sign": {"agree": 2, "disagree": 0}, "on_each_pair's_order": {"agree": 1, "disagree": 0}, "mean_difference": -0.355, "mean_absolute_difference_as_percent_of_the_mean_size": 39.4, "mean_absolute_difference_in_changes_between_members_as_percent_of_their_mean_size": 2.5}, "HISS against r²SCAN": {"on_each_member's_sign": {"agree": 2, "disagree": 0}, "on_each_pair's_order": {"agree": 1, "disagree": 0}, "mean_difference": -0.36, "mean_absolute_difference_as_percent_of_the_mean_size": 40.0, "mean_absolute_difference_in_changes_between_members_as_percent_of_their_mean_size": 15.0}, "HSE06, relaxed against r²SCAN": {"on_each_member's_sign": {"agree": 2, "disagree": 0}, "on_each_pair's_order": {"agree": 1, "disagree": 0}, "mean_difference": 0.095, "mean_absolute_difference_as_percent_of_the_mean_size": 10.6, "mean_absolute_difference_in_changes_between_members_as_percent_of_their_mean_size": 2.5}}}]}